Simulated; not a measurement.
{"formula": "SO3", "space_group": "P2_1/c", "property": "shifts of the vibrations at Γ with pressure", "method": {"name": "harmonic modes at Γ, from force constants by displacements in r²SCAN+rVV10, in cells with 2% less and more volume, with the shape and atoms relaxed", "program": "The DFT code, with our own scripts for the modes and their slopes", "known_error": "In our tests on 14 insulators without moments, half of 62 measured slopes, all under 10 cm⁻¹ per GPa, were met within 0.4, and nine in ten within 1.1."}, "notes": ["A Grüneisen parameter is −d ln ν/d ln V, and a slope is that times the frequency over the bulk modulus, both at zero pressure and 0 K.", "In our tests, two codes' Grüneisen parameters differed by up to 0.15 for lines above 170 cm⁻¹, and mostly by up to 0.4 for those from 90 to 150, and none under 90 was compared. For a line near 90 cm⁻¹ that pressure softens fast, they were −5.9 and −4.4.", "Polar modes are taken at their transverse frequencies.", "The cell's angles change too, so the axes' changes needn't add up to the volume's.", "The remaining notes are on the crystal's structure and ground state.", "The gap in r²SCAN+rVV10 is typically 20 to 30% too narrow, by our tests."], "structure": {"cell": {"a": 6.062, "b": 4.03, "c": 8.849, "beta": 109.94}, "sites": [["S", "4e", 0.1807, 0.0239, 0.295], ["O", "4e", 0.0029, 0.2269, 0.6645], ["O", "4e", 0.2868, 0.196, 0.4403], ["O", "4e", 0.2977, 0.6473, 0.7059]], "relaxed_in": "r²SCAN+rVV10", "starting_structure": "a measured one from the Crystallography Open Database"}, "values": {"highest_mode_slope_cm-1_per_GPa": 4.4, "highest_mode_gruneisen_parameter": 0.04, "least_gruneisen_parameter_of_modes_from_50_cm-1": 0.0, "modes": [{"frequency_cm-1": 52, "symmetry": "Ag", "allowed_in": "Raman", "gruneisen_parameter": 3.5, "slope_cm-1_per_GPa": 11.8, "kinetic_energy_and_motion": "O 60%, S 40%"}, {"frequency_cm-1": 60, "symmetry": "Bg", "allowed_in": "Raman", "gruneisen_parameter": 3.5, "slope_cm-1_per_GPa": 13.2, "kinetic_energy_and_motion": "O 60%, S 40%"}, {"frequency_cm-1": 81, "symmetry": "Ag", "allowed_in": "Raman", "gruneisen_parameter": 3.5, "slope_cm-1_per_GPa": 18.0, "kinetic_energy_and_motion": "O 78%, S 22%"}, {"frequency_cm-1": 82, "symmetry": "Au", "allowed_in": "infrared", "gruneisen_parameter": 3.7, "slope_cm-1_per_GPa": 19.2, "kinetic_energy_and_motion": "O 79%, S 21%"}, {"frequency_cm-1": 82, "symmetry": "Bg", "allowed_in": "Raman", "gruneisen_parameter": 4.3, "slope_cm-1_per_GPa": 22.5, "kinetic_energy_and_motion": "O 59%, S 41%"}, {"frequency_cm-1": 142, "symmetry": "Bu", "allowed_in": "infrared", "gruneisen_parameter": 1.4, "slope_cm-1_per_GPa": 12.4, "kinetic_energy_and_motion": "O 93%"}, {"frequency_cm-1": 158, "symmetry": "Bg", "allowed_in": "Raman", "gruneisen_parameter": 1.6, "slope_cm-1_per_GPa": 15.8, "kinetic_energy_and_motion": "O 92%"}, {"frequency_cm-1": 198, "symmetry": "Au", "allowed_in": "infrared", "gruneisen_parameter": 1.04, "slope_cm-1_per_GPa": 13.2, "kinetic_energy_and_motion": "O 99%"}, {"frequency_cm-1": 204, "symmetry": "Ag", "allowed_in": "Raman", "gruneisen_parameter": 1.1, "slope_cm-1_per_GPa": 14.4, "kinetic_energy_and_motion": "O 99%"}, {"frequency_cm-1": 232, "symmetry": "Au", "allowed_in": "infrared", "gruneisen_parameter": 0.57, "slope_cm-1_per_GPa": 8.5, "kinetic_energy_and_motion": "O 93%"}, {"frequency_cm-1": 238, "symmetry": "Ag", "allowed_in": "Raman", "gruneisen_parameter": 0.74, "slope_cm-1_per_GPa": 11.3, "kinetic_energy_and_motion": "O 96%"}, {"frequency_cm-1": 258, "symmetry": "Bu", "allowed_in": "infrared", "gruneisen_parameter": 0.3, "slope_cm-1_per_GPa": 4.9, "kinetic_energy_and_motion": "O 100%"}, {"frequency_cm-1": 259, "symmetry": "Bg", "allowed_in": "Raman", "gruneisen_parameter": 0.31, "slope_cm-1_per_GPa": 5.1, "kinetic_energy_and_motion": "O 100%"}, {"frequency_cm-1": 320, "symmetry": "Au", "allowed_in": "infrared", "gruneisen_parameter": 0.22, "slope_cm-1_per_GPa": 4.5, "kinetic_energy_and_motion": "O 83%, S 17%"}, {"frequency_cm-1": 321, "symmetry": "Ag", "allowed_in": "Raman", "gruneisen_parameter": 0.22, "slope_cm-1_per_GPa": 4.6, "kinetic_energy_and_motion": "S 60%, O 40%; stretches S–O"}, {"frequency_cm-1": 322, "symmetry": "Au", "allowed_in": "infrared", "gruneisen_parameter": 0.2, "slope_cm-1_per_GPa": 4.1, "kinetic_energy_and_motion": "S 62%, O 38%; stretches S–O"}, {"frequency_cm-1": 324, "symmetry": "Ag", "allowed_in": "Raman", "gruneisen_parameter": 0.35, "slope_cm-1_per_GPa": 7.3, "kinetic_energy_and_motion": "O 77%, S 23%"}, {"frequency_cm-1": 328, "symmetry": "Bg", "allowed_in": "Raman", "gruneisen_parameter": 0.15, "slope_cm-1_per_GPa": 3.2, "kinetic_energy_and_motion": "O 87%"}, {"frequency_cm-1": 335, "symmetry": "Bu", "allowed_in": "infrared", "gruneisen_parameter": 0.28, "slope_cm-1_per_GPa": 6.1, "kinetic_energy_and_motion": "O 87%"}, {"frequency_cm-1": 442, "symmetry": "Au", "allowed_in": "infrared", "gruneisen_parameter": 0.13, "slope_cm-1_per_GPa": 3.6, "kinetic_energy_and_motion": "O 73%, S 27%"}, {"frequency_cm-1": 442, "symmetry": "Ag", "allowed_in": "Raman", "gruneisen_parameter": 0.13, "slope_cm-1_per_GPa": 3.7, "kinetic_energy_and_motion": "O 73%, S 27%"}, {"frequency_cm-1": 458, "symmetry": "Bu", "allowed_in": "infrared", "gruneisen_parameter": 0.18, "slope_cm-1_per_GPa": 5.2, "kinetic_energy_and_motion": "O 95%"}, {"frequency_cm-1": 463, "symmetry": "Bg", "allowed_in": "Raman", "gruneisen_parameter": 0.23, "slope_cm-1_per_GPa": 6.8, "kinetic_energy_and_motion": "O 96%"}, {"frequency_cm-1": 539, "symmetry": "Bu", "allowed_in": "infrared", "gruneisen_parameter": 0.03, "slope_cm-1_per_GPa": 1.0, "kinetic_energy_and_motion": "O 77%, S 23%"}, {"frequency_cm-1": 542, "symmetry": "Bg", "allowed_in": "Raman", "gruneisen_parameter": 0.04, "slope_cm-1_per_GPa": 1.3, "kinetic_energy_and_motion": "O 77%, S 23%"}, {"frequency_cm-1": 576, "symmetry": "Ag", "allowed_in": "Raman", "gruneisen_parameter": 0.12, "slope_cm-1_per_GPa": 4.5, "kinetic_energy_and_motion": "O 88%"}, {"frequency_cm-1": 577, "symmetry": "Au", "allowed_in": "infrared", "gruneisen_parameter": 0.13, "slope_cm-1_per_GPa": 4.8, "kinetic_energy_and_motion": "O 87%"}, {"frequency_cm-1": 585, "symmetry": "Bg", "allowed_in": "Raman", "gruneisen_parameter": 0.0, "slope_cm-1_per_GPa": 0.1, "kinetic_energy_and_motion": "O 59%, S 41%"}, {"frequency_cm-1": 588, "symmetry": "Bu", "allowed_in": "infrared", "gruneisen_parameter": 0.01, "slope_cm-1_per_GPa": 0.5, "kinetic_energy_and_motion": "O 60%, S 40%"}, {"frequency_cm-1": 633, "symmetry": "Au", "allowed_in": "infrared", "gruneisen_parameter": 0.09, "slope_cm-1_per_GPa": 3.5, "kinetic_energy_and_motion": "O 61%, S 39%"}, {"frequency_cm-1": 643, "symmetry": "Ag", "allowed_in": "Raman", "gruneisen_parameter": 0.14, "slope_cm-1_per_GPa": 5.9, "kinetic_energy_and_motion": "O 61%, S 39%"}, {"frequency_cm-1": 671, "symmetry": "Ag", "allowed_in": "Raman", "gruneisen_parameter": 0.03, "slope_cm-1_per_GPa": 1.3, "kinetic_energy_and_motion": "O 99%; stretches S–O"}, {"frequency_cm-1": 671, "symmetry": "Au", "allowed_in": "infrared", "gruneisen_parameter": 0.03, "slope_cm-1_per_GPa": 1.3, "kinetic_energy_and_motion": "O 99%; stretches S–O"}, {"frequency_cm-1": 782, "symmetry": "Bu", "allowed_in": "infrared", "gruneisen_parameter": 0.08, "slope_cm-1_per_GPa": 4.2, "kinetic_energy_and_motion": "S 52%, O 48%; stretches S–O"}, {"frequency_cm-1": 784, "symmetry": "Bg", "allowed_in": "Raman", "gruneisen_parameter": 0.02, "slope_cm-1_per_GPa": 1.2, "kinetic_energy_and_motion": "O 77%, S 23%; stretches S–O"}, {"frequency_cm-1": 791, "symmetry": "Bu", "allowed_in": "infrared", "gruneisen_parameter": 0.01, "slope_cm-1_per_GPa": 0.4, "kinetic_energy_and_motion": "O 87%; stretches S–O"}, {"frequency_cm-1": 805, "symmetry": "Bg", "allowed_in": "Raman", "gruneisen_parameter": 0.1, "slope_cm-1_per_GPa": 5.0, "kinetic_energy_and_motion": "O 60%, S 40%; stretches S–O"}, {"frequency_cm-1": 1211, "symmetry": "Bu", "allowed_in": "infrared", "gruneisen_parameter": 0.04, "slope_cm-1_per_GPa": 2.8, "kinetic_energy_and_motion": "O 81%, S 19%; stretches S–O"}, {"frequency_cm-1": 1212, "symmetry": "Bg", "allowed_in": "Raman", "gruneisen_parameter": 0.03, "slope_cm-1_per_GPa": 2.5, "kinetic_energy_and_motion": "O 81%, S 19%; stretches S–O"}, {"frequency_cm-1": 1258, "symmetry": "Au", "allowed_in": "infrared", "gruneisen_parameter": 0.05, "slope_cm-1_per_GPa": 3.7, "kinetic_energy_and_motion": "O 74%, S 26%; stretches S–O"}, {"frequency_cm-1": 1260, "symmetry": "Ag", "allowed_in": "Raman", "gruneisen_parameter": 0.05, "slope_cm-1_per_GPa": 4.3, "kinetic_energy_and_motion": "O 74%, S 26%; stretches S–O"}, {"frequency_cm-1": 1484, "symmetry": "Ag", "allowed_in": "Raman", "gruneisen_parameter": 0.04, "slope_cm-1_per_GPa": 3.5, "kinetic_energy_and_motion": "O 55%, S 45%; stretches S–O"}, {"frequency_cm-1": 1493, "symmetry": "Bu", "allowed_in": "infrared", "gruneisen_parameter": 0.03, "slope_cm-1_per_GPa": 3.1, "kinetic_energy_and_motion": "O 52%, S 48%; stretches S–O"}, {"frequency_cm-1": 1496, "symmetry": "Au", "allowed_in": "infrared", "gruneisen_parameter": 0.05, "slope_cm-1_per_GPa": 4.6, "kinetic_energy_and_motion": "O 54%, S 46%; stretches S–O"}, {"frequency_cm-1": 1523, "symmetry": "Bg", "allowed_in": "Raman", "gruneisen_parameter": 0.04, "slope_cm-1_per_GPa": 4.4, "kinetic_energy_and_motion": "O 52%, S 48%; stretches S–O"}], "bulk_modulus_GPa": 16, "percent_change_of_axes_for_1_percent_of_volume": {"a": 0.36, "b": 0.15, "c": 0.49}}, "ground_state": {"method": "r²SCAN+rVV10", "program": "dft", "energy_above_hull_meV_per_atom": 0, "magnetic_order": "none"}, "notes_on_the_results": {"notes": ["A separate calculation of its harmonic spectrum, by frozen waves, found no imaginary mode at its own wavevectors.", "The remaining notes are on the crystal's structure and ground state.", "Its volume ends 8% smaller than in the measured structure from which it began. The calculation leaves out thermal and zero-point expansion."]}, "run_times": {"this_property": ["r²SCAN+rVV10 relaxation in a fixed cell, 9 runs (16 atoms, 200 k-points): from 7 s (1 step) to 19 s (6 steps) on 16 vCPUs (AMD EPYC), summing to 2.0 min.", "r²SCAN+rVV10 finite-difference Γ-point phonons with their ground state, 3 runs (16 atoms, 50 k-points): 43 to 80 s each on 16 vCPUs (AMD EPYC), summing to 3.2 min.", "Together these used 83 vCPU-minutes."]}}